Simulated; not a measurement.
{"formula": "VNiRh2", "space_group": "P4/mmm", "property": "electric field gradients and quadrupole couplings", "method": {"name": "r²SCAN", "program": "our DFT code", "known_error": "In our tests on 74 crystals, none a known magnet or with a U, 83 quadrupole couplings lay typically 10% from the measured ones, but small ones can be far off, and in four salts with nearly degenerate d orbitals Fe's Mössbauer splittings were mostly 1.6 to 3 times too large."}, "notes": ["The gradients are for atoms at rest. Vzz is the tensor's principal value of largest size. A coupling is the size of eQVzz/h, for the isotope's tabulated quadrupole moment Q (Stone, IAEA, INDC(NDS)-0833, 2021).", "The gradient at Ni is less sure than the known error says. In our repeats of gradients over 0.3 × 10²¹ V/m² that passed our other checks, our DFT code's and VASP's sizes differed by over a quarter at 17 of 48 sites of Ni and 12 of 44 of Ir, against 4% of all others.", "The gradients are those of the magnetic state, whose order, uneven filling of the orbitals or slight distortion can give a site a gradient or an asymmetry that the structure's symmetry forbids. Where it makes a site's atoms differ, the largest is given. An NQR line leaves out the hyperfine field of that order, which would split it.", "The remaining notes are on the crystal's structure and ground state.", "r²SCAN can give a metal moments that are too large, or that the real one lacks, and can choose the wrong order."], "caution": "Some of these results are doubtful; see the notes after them.", "values": {"sites": {"V": {"Vzz_1e21_V_per_m2": -1.01, "asymmetry": 0.0, "Vzz_axis": "along c", "isotope": "51V", "quadrupole_coupling_size_MHz": 1.27, "highest_NQR_line_MHz": 0.272}, "Ni": {"Vzz_1e21_V_per_m2": -1.4, "asymmetry": 0.0, "isotope": "61Ni", "quadrupole_coupling_size_MHz": 5.47, "highest_NQR_line_MHz": 2.73}, "Rh": {"Vzz_1e21_V_per_m2": -4.23, "asymmetry": 0.95}}}, "structure": {"cell": {"a": 3.783, "c": 3.55}, "sites": [["V", "1a", 0, 0, 0], ["Ni", "1c", 0.5, 0.5, 0], ["Rh", "2e", 0, 0.5, 0.5]], "relaxed_in": "r²SCAN", "starting_structure": "a calculated one from the Alexandria database"}, "ground_state": {"method": "r²SCAN", "program": "our DFT code", "energy_above_hull_meV_per_atom": 6, "magnetic_order": "ferrimagnetic"}, "notes_on_the_results": {"notes": ["By Löwdin's projections, V's d orbitals hold 3.81 electrons, and dxy + dx²−y² − (dxz + dyz)/2 − dz² is −0.05, with z along the axis of Vzz. These counts move charge from anions to cations, so they compare only between sites with like neighbours, and to about 0.03 electron. A positive imbalance makes Vzz more positive, but uneven p orbitals, which aren't counted, often outweigh it.", "At Ni and Rh, a coarser mesh of k-points may change the gradient by up to a quarter, or by 0.04 × 10²¹ V/m² where it is small.", "Where the asymmetry is near 1, Vzz's sign and axis say little."]}, "run_times": {"this_property": ["Our DFT code, r²SCAN single point with electric field gradients, 2 runs (4 atoms, spin-polarised): 41 s (7,200 k-points) and 93 s (19,404 k-points) on 16 vCPUs.", "Our DFT code, r²SCAN single point (4 atoms, 4,056 k-points, spin-polarised): 89 s on 4 vCPUs (Intel Xeon).", "Together these used 42 vCPU-minutes."]}}